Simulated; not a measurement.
{"formula": "PbGa2Br4", "space_group": "Cmmm", "property": "electric field gradients and quadrupole couplings", "method": {"name": "r²SCAN+rVV10", "program": "dft", "known_error": "In our tests on 74 crystals, 83 quadrupole couplings of various elements lay typically 10% from the measured ones, and within 25% four times in five, though small ones can be far off."}, "notes": ["The gradients are for atoms at rest. Vzz is the tensor's principal value of largest size. A coupling is the size of eQVzz/h, for the isotope's tabulated quadrupole moment Q (Stone, IAEA, INDC(NDS)-0833, 2021). A site's number counts its element's sites in the structure's order.", "Spin–orbit coupling is left out, which can move the gradients at and beside Pb. In our tests it moved some heavy elements' by next to nothing, and Bi's in Bi₂Se₃ by over half.", "We haven't compared a gradient at Pb with measurement, so the known error doesn't cover it.", "The remaining notes are on the crystal's structure and ground state.", "Without spin–orbit coupling, the gap in r²SCAN+rVV10 of a compound of Pb, Bi or Po can be far wider than the real one, as it is in PbTe and Bi₂Te₃.", "With spin–orbit coupling a gap in r²SCAN+rVV10 is usually too narrow, so it needn't be nearer the real one than the gap without."], "values": {"sites": {"Pb": {"Vzz_1e21_V_per_m2": 2.84, "asymmetry": 0.61}, "Ga": {"Vzz_1e21_V_per_m2": 0.45, "asymmetry": 0.24, "isotope": "69Ga", "quadrupole_coupling_size_MHz": 1.85, "highest_NQR_line_MHz": 0.932}, "Br1": {"Vzz_1e21_V_per_m2": 1.01, "asymmetry": 0.11, "Vzz_axis": "along c", "isotope": "79Br", "quadrupole_coupling_size_MHz": 7.56, "highest_NQR_line_MHz": 3.79}, "Br2": {"Vzz_1e21_V_per_m2": -0.75, "asymmetry": 0.25, "Vzz_axis": "along a", "isotope": "79Br", "quadrupole_coupling_size_MHz": 5.61, "highest_NQR_line_MHz": 2.84}}}, "structure": {"cell": {"a": 8.578, "b": 12.343, "c": 4.413}, "sites": [["Pb", "2a", 0, 0, 0], ["Ga", "4f", 0.25, 0.25, 0.5], ["Br", "4h", 0.2458, 0, 0.5], ["Br", "4i", 0, 0.2467, 0]], "relaxed_in": "r²SCAN+rVV10", "starting_structure": "a calculated one, made by putting other elements into a structure from the Materials Project or the Crystallography Open Database and relaxing it with the learned potential PET-OMat"}, "ground_state": {"method": "r²SCAN+rVV10", "program": "dft", "energy_above_hull_meV_per_atom": 124, "magnetic_order": "none"}, "notes_on_the_results": {"notes": ["By Löwdin's projections, Br1's p orbital along the axis of Vzz holds 1.78 electrons, and the two across it 1.78 each on average; Br2's p orbital along the axis of Vzz holds 1.76 electrons, and the two across it 1.76 each on average. These counts move charge from anions to cations, so they compare only between sites with like neighbours, and to about 0.03 electron. In our tests an imbalance of under 0.2 electron followed the gradient poorly."]}, "run_times": {"this_property": ["r²SCAN+rVV10 single point with electric field gradients (7 atoms, 180 k-points): 15 s on 4 vCPUs (Intel Xeon).", "r²SCAN+rVV10 single point (7 atoms, 180 k-points): 29 s on 4 vCPUs (Intel Xeon).", "Together these used 2.9 vCPU-minutes."]}}